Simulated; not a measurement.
{"formula": "NbCrB4", "space_group": "Immm", "property": "electric field gradients and quadrupole couplings", "method": {"name": "r²SCAN", "program": "dft", "known_error": "In our tests on 74 crystals, none a known magnet or with a U, 83 quadrupole couplings lay typically 10% from the measured ones, but small ones can be far off, and in four salts with nearly degenerate d orbitals Fe's Mössbauer splittings were mostly 1.6 to 3 times too large."}, "notes": ["The gradients are for atoms at rest. Vzz is the tensor's principal value of largest size. A coupling is the size of eQVzz/h, for the isotope's tabulated quadrupole moment Q (Stone, IAEA, INDC(NDS)-0833, 2021).", "The remaining notes are on the crystal's structure and ground state.", "r²SCAN puts the magnetic metals Cr, Fe and Co too low in energy beside many of their compounds, so one that has been made can seem unstable, most of all where that element is among its competing phases.", "r²SCAN can give a metal moments that are too large, or that the real one lacks, and can choose the wrong order."], "caution": "Some of these results are doubtful; see the notes after them.", "values": {"sites": {"Nb": {"Vzz_1e21_V_per_m2": 2.88, "asymmetry": 0.03, "isotope": "93Nb", "quadrupole_coupling_size_MHz": 22.3, "highest_NQR_line_MHz": 3.72}, "Cr": {"Vzz_1e21_V_per_m2": 2.4, "asymmetry": 0.41, "isotope": "53Cr", "quadrupole_coupling_size_MHz": 8.71, "highest_NQR_line_MHz": 4.47}, "B": {"Vzz_1e21_V_per_m2": 0.59, "asymmetry": 0.02, "Vzz_axis": "at 78° to its shortest bond (to B)", "isotope": "11B", "quadrupole_coupling_size_MHz": 0.578, "highest_NQR_line_MHz": 0.289}}}, "structure": {"cell": {"a": 3.041, "b": 5.27, "c": 6.533}, "sites": [["Nb", "2a", 0, 0, 0], ["Cr", "2c", 0.5, 0.5, 0], ["B", "8l", 0, 0.3326, 0.2474]], "relaxed_in": "r²SCAN", "starting_structure": "a calculated one from the Open Quantum Materials Database"}, "ground_state": {"method": "r²SCAN", "program": "dft", "energy_above_hull_meV_per_atom": 48, "magnetic_order": "antiferromagnetic"}, "notes_on_the_results": {"notes": ["Among the atoms of B, Vzz lies along 2 different directions.", "By Löwdin's projections, B's p orbital along the axis of Vzz holds 0.87 electrons, and the two across it 0.87 each on average. These counts move charge from anions to cations, so they compare only between sites with like neighbours, and to about 0.03 electron. In our tests an imbalance of under 0.2 electron followed the gradient poorly.", "At Nb and Cr, a coarser mesh of k-points may change the gradient by up to a quarter, or by 0.04 × 10²¹ V/m² where it is small.", "The gradients are those of the magnetic state, whose order, uneven filling of the orbitals or slight distortion can give a site a gradient or an asymmetry that the structure's symmetry forbids. Where it makes a site's atoms differ, the largest is given. Vzz runs from +0.53 to +0.59 at B. An NQR line leaves out the hyperfine field of that order, which would split it.", "The remaining notes are on the crystal's structure and ground state.", "In its magnetic order, a distortion strains the crystal by up to 0.2%, which is averaged out in the structure that is given."]}, "run_times": {"this_property": ["r²SCAN single point with electric field gradients, 2 runs (12 atoms, spin-polarised): 25 s (960 k-points) and 41 s (1,800 k-points) on 16 vCPUs (Intel Xeon).", "r²SCAN single point (12 atoms, 960 k-points, spin-polarised): 29 s on 16 vCPUs (Intel Xeon).", "Together these used 25 vCPU-minutes."]}}